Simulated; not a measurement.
{"formula": "CdZn3Se4", "space_group": "P-4m2", "property": "effective masses", "method": {"name": "r²SCAN+rVV10 without spin–orbit coupling or phonons, as the bare bands' conductivity masses, averaged over each edge's carriers at 300 K", "program": "The DFT code and BoltzTraP2 26.3.1", "known_error": "In our tests against HSE06 with spin–orbit coupling, r²SCAN's mean masses were 8% off for the electrons of 12 semiconductors and 13% off for the holes of nine, which were mostly too light."}, "notes": ["A carrier's mass is the harmonic mean over directions.", "The distance to the next band is the least at one k-point, among the states within 0.1 eV of the edge.", "Spin–orbit coupling splits a degenerate valence top, and can make the holes' density-of-states mass lighter.", "The remaining notes are on the crystal's structure and ground state.", "The gap in r²SCAN+rVV10 is typically 20 to 30% too narrow, by our tests."], "structure": {"cell": {"a": 4.051, "c": 11.604}, "sites": [["Cd", "1a", 0, 0, 0], ["Zn", "1d", 0, 0, 0.5], ["Zn", "2f", 0.5, 0.5, 0.2616], ["Se", "2g", 0, 0.5, 0.1432], ["Se", "2g", 0, 0.5, 0.6192]], "relaxed_in": "r²SCAN+rVV10", "starting_structure": "a calculated one from the Alexandria database"}, "values": {"electron_mass_mₑ": 0.13, "electron_masses_by_direction_mₑ": {"in the ab plane": 0.12, "along c": 0.13}, "electron_density_of_states_mass_mₑ": 0.12, "effective_density_of_conduction_states_at_300_K_per_cm3": 1e+18, "conduction_bottom_at": "Γ", "distance_to_the_next_conduction_band_eV": 1.62, "hole_mass_mₑ": 0.67, "hole_masses_by_direction_mₑ": {"in the ab plane": 0.63, "along c": 0.75}, "hole_density_of_states_mass_mₑ": 1.4, "effective_density_of_valence_states_at_300_K_per_cm3": 4.1e+19, "valence_top_at": "Γ", "distance_to_the_next_valence_band_eV": 0.0}, "ground_state": {"method": "r²SCAN+rVV10", "program": "dft", "energy_above_hull_meV_per_atom": 10, "magnetic_order": "none"}, "notes_on_the_results": {"notes": ["Two bands meet at the valence top."]}, "run_times": {"this_property": ["r²SCAN+rVV10 single point with band energies, 2 runs (8 atoms, 50 k-points): 11 s (bands at 40 k-points) and 15 s (bands at 97 k-points) on 4 vCPUs (AMD EPYC).", "r²SCAN+rVV10 single point with band energies, 4 runs (8 atoms, 50 k-points): from 12 s to 18 s (both of those: bands at 320 k-points) on 16 vCPUs, summing to 58 s.", "BoltzTraP2, band interpolation and Boltzmann transport (8 atoms, 4 bands, 613 irreducible k-points): 18 s on 4 vCPUs (AMD EPYC).", "Together these used 18 vCPU-minutes."]}}